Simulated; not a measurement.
{"formula": "Sm(SO4)(OH)", "space_group": "P2_1/c", "property": "electronic permittivity and Born charges", "method": {"name": "HSE06 perturbation theory, with the ions held, on the structure from r²SCAN", "program": "our DFT code", "known_error": "In our tests of HSE06 on 19 crystals without moments, the electronic permittivity was typically 2% from the measured one, and at worst 35% too low, but no tested crystal was molecular or hydrogen-bonded or had 4f in the core."}, "notes": ["The indices and the reflectance, at normal incidence, hold well below the gap and above the vibrations, and the polarisability is by Clausius and Mossotti's relation. A single permittivity is a mean over directions, and the single index and the reflectance follow from the mean electronic permittivity. The principal indices are listed lowest first, and the birefringence is their spread.", "Tensors have x along a and y in the plane of a and b, and a Born tensor is that of the atom at its site's listed position, with a row for each direction of the field. An element's sites are numbered in the structure's order.", "The structure's stability wasn't tested in HSE06.", "The remaining notes are on the crystal's structure and ground state.", "Sm is calculated as trivalent, with its 4f electrons held in the core, so their moment and levels are left out. Its PAW file is pslibrary's, regenerated with an added f projector that was set by agreement with VASP.", "Sm's empty 4f level may really lie below the conduction band, and narrow the gap.", "The gap in r²SCAN is usually too narrow, unless a real 4f level lies inside it."], "values": {"electronic_permittivity": 2.95, "refractive_index": 1.72, "principal_refractive_indices": [1.709, 1.722, 1.724], "birefringence": 0.016, "reflectance_below_the_gap": 0.07, "electronic_polarisability_Å3_per_formula_unit": 8.38, "electronic_permittivity_tensor": [[2.96, 0, 0.02], [0, 2.97, 0], [0.02, 0, 2.93]], "born_charges_e": [{"site": "Sm", "mean": 4.03, "tensor": [[4.06, -0.08, 0.04], [0.01, 4.02, -0.08], [0.07, -0.05, 4.0]]}, {"site": "H", "mean": 0.44, "tensor": [[0.39, 0.05, 0.01], [0.06, 0.52, -0.02], [0.01, 0.03, 0.39]]}, {"site": "S", "mean": 3.97, "tensor": [[3.86, 0.15, -0.02], [-0.26, 4.23, -0.13], [-0.07, 0.06, 3.83]]}, {"site": "O1", "mean": -1.78, "tensor": [[-1.93, -0.81, 0.34], [-0.78, -1.79, 0.1], [0.32, 0.09, -1.61]]}, {"site": "O2", "mean": -1.74, "tensor": [[-1.18, 0.57, -0.17], [0.64, -2.95, 0.42], [-0.19, 0.35, -1.09]]}, {"site": "O3", "mean": -1.63, "tensor": [[-2.04, -0.05, 0.07], [-0.01, -1.35, -0.24], [0.1, -0.24, -1.51]]}, {"site": "O4", "mean": -1.61, "tensor": [[-1.62, -0.02, -0.81], [-0.05, -1.23, -0.08], [-0.79, -0.05, -1.97]]}, {"site": "O5", "mean": -1.68, "tensor": [[-1.53, 0.46, 0.53], [0.51, -1.46, -0.51], [0.55, -0.52, -2.04]]}]}, "structure": {"cell": {"a": 4.442, "b": 12.347, "c": 6.966, "beta": 111.25}, "sites": [["Sm", "4e", 0.165, 0.0629, 0.302], ["H", "4e", 0.2113, 0.6542, 0.9774], ["S", "4e", 0.4087, 0.1466, 0.8891], ["O", "4e", 0.1978, 0.0686, 0.9498], ["O", "4e", 0.2318, 0.2483, 0.8228], ["O", "4e", 0.2357, 0.5837, 0.0429], ["O", "4e", 0.295, 0.6655, 0.4344], ["O", "4e", 0.4757, 0.0978, 0.7152]], "relaxed_in": "r²SCAN", "starting_structure": "a measured one from the Crystallography Open Database"}, "ground_state": {"method": "r²SCAN", "program": "our DFT code", "energy_above_hull_meV_per_atom": 0, "magnetic_order_without_4f_moments": "none"}, "run_times": {"this_property": ["Our DFT code, HSE06 single point (32 atoms, 10 k-points): 71 s on 16 vCPUs (Intel Xeon).", "Our DFT code, HSE06 DFPT permittivity and Born charges with their ground state (32 atoms, 10 k-points): 4.8 min on 16 vCPUs (Intel Xeon).", "Together these used 96 vCPU-minutes."]}}